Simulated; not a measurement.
{"formula": "K2NaCrH6", "space_group": "Fm-3m", "property": "magnetic ground state among collinear orders", "method": {"name": "r²SCAN", "program": "dft", "known_error": "On insulators without a U in our tests, it told rightly whether a magnet has a net moment or is an antiferromagnet in 124 of 135, missed measured ordered moments by 0.4 μB on average, and gave an order to 9 of 22 that really have none. Its competing phases and elements may have used any of our builds. Put on one zero, their energies agreed within 0.13 meV per atom in nine of ten, but about one magnetic run in fifty ended in another state."}, "notes": ["The moments are spins alone, and a site's is that within a sphere whose radius is about 0.4 of its atom's shortest bond."], "caution": "Some of these results are doubtful; see the notes after them.", "values": {"magnetic_order": "antiferromagnetic", "kind_of_order_is_decided_in_this_method": true, "net_moment_μB_per_formula_unit": 0.0, "site_moments_μB": {"Cr": [2.18, -2.18]}, "list_of_orders": [{"order": "the ground state's order (spins opposed in 2/3 of the Cr–Cr pairs at 5.73 Å)", "energy_meV_per_magnetic_atom": -3.6}, {"order": "spins opposed in half of the Cr–Cr pairs at 5.73 Å", "energy_meV_per_magnetic_atom": -2.7}, {"order": "parallel spins", "energy_meV_per_magnetic_atom": 0}, {"order": "no moments", "energy_meV_per_magnetic_atom": 3062}]}, "structure": {"cell": {"a": 8.108}, "sites": [["K", "8c", 0.25, 0.25, 0.25], ["Na", "4a", 0, 0, 0], ["Cr", "4b", 0.5, 0.5, 0.5], ["H", "24e", 0.2842, 0, 0]], "relaxed_in": "r²SCAN", "starting_structure": "a calculated one from the Alexandria database"}, "ground_state": {"method": "r²SCAN", "program": "dft", "energy_above_hull_meV_per_atom": 0}, "notes_on_the_results": {"notes": ["By their coarse meshes of k-points, the list's energies can be several meV off.", "Spins are opposed in 2/3 of the Cr–Cr pairs at 5.73 Å and in none at 8.11 Å. The spins form alternating (100) layers, 4.1 Å apart.", "This is the lowest state found from four collinear starts. The list's distances and energies, per Cr, are from rougher runs with fewer k-points, on the structure relaxed from parallel spins. With the full k-points, and relaxed only where that promised a gain, this state lies 3.6 meV per Cr below parallel spins. Relaxing this order promised next to no gain, so its structure is the one to which the parallel start relaxed. In the list, the state at +3062 is a metal.", "Without a U, the gap in r²SCAN of a compound with moments on an open d shell can be several times too narrow."]}}